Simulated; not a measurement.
{"title": "A matched pair for the selective deposition of Ir: Ir(MeCp)(chd), with aniline as the inhibitor, on Cu(111) and on SiO₂", "precursor": "Ir(MeCp)(chd) [(1,3-cyclohexadiene)(methylcyclopentadienyl)iridium]", "inhibitor": "aniline", "co-reactant": "H₂ [hydrogen]", "series": ["Selective deposition: each precursor, after aniline, on two surfaces. The first is bare Cu(111), and the second is amorphous SiO₂ with 4.1 OH per nm²"], "method": "Plane-wave PAW DFT, on periodic slabs. Learned potentials quenched any glass and proposed the poses and paths, and r²SCAN+rVV10 refined the lowest, so it gives the structures, bond lengths and charges. The other functionals' energies are single points on those structures, with hybrids only where the slab has a gap. A lower pose or path may exist, and only a few sorts of first reaction were searched. On a layer those were up to three sorts at what is left of the surface, and one attack on the inhibitor.", "known_errors": "Such calculations failed our test of whether they predict a measured selectivity. A kinetic rule, which we fixed beforehand, turned their energies into a call of growth on one surface, on the other, or with no selectivity. It was right for 22 of 50 published cases (44%), where always saying “no selectivity” is right for 25. Of the 25 selective cases it got 6 and had 3 backwards, and it called 9 of the other 25 selective. Where all the functionals agreed it was right for 19 of 38. On 24 further cases it got 11, as does that same guess. This tests the slabs, the energies and that rule together, and says nothing of any one energy's accuracy. The simpler comparisons of rates that are given here weren't tested themselves, and neither they nor the methods' agreement should be read as a forecast of whether or where a film grows. Each surface is one small, ideal patch, which is taken to stay as it is. A rate is that of the most reactive site that was found, however scarce, so a face with few such sites can seem as reactive as one with many. Steps, grain boundaries, dirt, later reactions, the precursor's decomposition in the gas and the growth of nuclei are left out, so a ratio of first steps' rates isn't a film's selectivity. This method's transition states missed our check against measurements: r²SCAN+rVV10 put 18 of 19, mostly of small molecules on silicon and metals, lower against the gas than experiments do, and was off by 0.38 eV on average (76% of their mean size, or 3.7 decades in a rate at 250 °C), and rev-vdW-DF2 by 0.30 eV (59%). A second check judged r²SCAN+rVV10's mean errors by pass marks that we fixed beforehand. Its measurements are mostly of small molecules, and its desorptions mostly of weakly bound ones, near 200 K. The 55 free-energy barriers to desorption from metals were 22% off, mostly too high, which passes, but is no better than guessing one value for all (rev-vdW-DF2 was 30% off, mostly too low, and misses). Without Au and Ag r²SCAN+rVV10's error is 32%, which would miss. The 31 on bare oxides and graphite were 18% off, which passes (rev-vdW-DF2 was 29% off, and misses). The 20 prefactors of desorption were 1.5 decades off, mostly too high, which only just passes, but is no better than guessing one value for all. The 16 free-energy barriers to a first reaction on metals were 26% off, mostly too low, which misses (rev-vdW-DF2 was 26% off, mostly too low, and misses). The 14 free-energy barriers to a layer's decomposition on metals were 51% off, mostly too high, which misses, and is no better than guessing one value for all (rev-vdW-DF2 was 50% off, and misses). The worst was four times too high, in a perfect layer that left its fragments no free site, and 3 more layers gave no value. The 10 chances that a precursor reacts at a collision were 4.2 decades off, too high in 8, which misses, and is no better than guessing one value for all (rev-vdW-DF2 was 4.0 decades off, too high in 8, and misses). About half of those references are our estimates from the dose that saturates a face, whereas the calculation is for its best site. The 12 chances that H₂ or CH₄ reacts at a collision with a metal were 1.6 decades off, too high in 12, which passes (rev-vdW-DF2 was 1.0 decades off, too high in 10, and passes). The 43 full layers' densities were 27% off, which misses. On metals the outcome was right for 42 of 43 molecules that react on heating, and 18 of 27 that leave whole, which misses. Another 5 of its slowest cases hadn't ended. No rate was checked for a precursor of Mo, Ru or Hf, on a native oxide, or for any precursor on a layer. The SiO₂ slab isn't in its lowest form. The values here count from the slab as it was prepared, unless they say otherwise.", "definitions": "Energies are electronic ones, in eV, with no zero-point term. A binding energy, a top and a reaction energy count from the surface and the molecule apart, and are negative where they lie lower. A reaction's top is its highest saddle, or what stands in for one, and its products may lie higher still. Its barrier is that top above the whole molecule's bound state, as it's given. No barrier was searched between that state and the gas or a path's start, so the desorption barrier is taken as the binding's size. A reaction's values are those of the site where its path was followed, and its product may lie lower at another. A table of the fastest reaction's rates takes each method's own fastest at each temperature. But on a layer each reaction's way in from the gas was followed too, and gives the top where it's the harder step. A layer's loss counts from the intact layer, with any co-reactant apart. It's that of one of the better-held molecules, so a weaker one may go sooner, and the last ones later. A method that has no value for it is given r²SCAN+rVV10's in the fates. Those and the uptakes are a freshly dosed layer's, before any co-reactant. A star marks what is bound to the surface, and ·H a molecule or ligand that has taken up a hydrogen.", "rates": {"about": "Rates are by transition-state theory, from each named method's energies on r²SCAN+rVV10's structures, with a value for each temperature. The spread is the range of the methods' logarithms. rev-vdW-DF2 and optB88-vdW are close kin, so their agreement shows little. Gases are ideal, with their translation, rigid rotation, symmetry number and spin. Calculated vibrations are r²SCAN+rVV10's harmonic ones, of the whole molecule and of the surface's light atoms that it engages. A small imaginary one counts as real, and any under 50 cm⁻¹ is raised to that. Estimated vibrations come from a rule of ours, which turns a gas's rigid motions into soft vibrations and is fitted to calculated ones, so their prefactors are only typical ones. On 919 calculated states, most of them outside that fit, it misses the free energy's thermal part by 12% on average (about 13-fold in a rate at 280 °C), and by far more with bulky ligands, so it's shifted to match a like calculated state where there is one. For a bulky precursor that is bonded or reacting on an insulator's layer, that shift instead comes from fits of ours to how tightly its structure is held, made on about 4,000 calculated states. With each face left out in turn, they miss those states' thermal part by 5% on average (about threefold in a rate at 250 °C). They're less sure in the most crowded states, and at a top that is no saddle. On a conductor's layer the same fits are used, and are less sure, since they were made on insulators. They're corrected there by half of their mean miss on the clean face, for that precursor or else for others. Every site is taken to cover 0.2 nm², to match the calculated one, to ignore its neighbours and to trap each molecule that strikes it while it's empty. Desorption follows from that by detailed balance. “At once” marks a constant over kT/h, about 10¹³ s⁻¹, where this theory fails and no spread is given. A reaction's rate is how fast an unreacted site is converted for good, if that were its only reaction. A product can fall back until its by-product leaves, or until a further step uses it up, which is assumed to take a second. Only the time that a site spends unreacted is counted, so a rate can exceed that step's. A layer's group that leaves as a molecule counts as lost only once it's in the gas. An H atom that splits off an arriving molecule on a metal is assumed not to return. The rate includes the wait for a molecule, so it can't exceed the collisions, and methods that all reach that limit may still differ on the barrier. Tunnelling, other conformers and a weakly bound molecule's free gliding are left out, so the spread isn't the whole error. These are single steps on an ideal face, and not rates of growth.", "celsius": [150, 250, 350], "pressures_Pa": {"precursor": 10, "inhibitor": 100, "co-reactant": 100}}, "surfaces": {"Cu(111)": {"is": "bare Cu(111)", "work_function_eV": {"r²SCAN+rVV10": 4.93}}, "SiO₂": {"is": "amorphous SiO₂ with 4.1 OH per nm²", "note": "This is one patch of 1.5 nm² of one glass, whose sites differ from each other and from other patches'. It has strained small rings, and hollows about 5 Å deep.", "slab's_band_edges_from_the_vacuum_eV": {"r²SCAN+rVV10": {"highest_filled": -8.15, "lowest_empty": -1.93}, "HSE06-D3(BJ)": {"highest_filled": -9.09, "lowest_empty": -1.75}}}}, "precursor_on_the_clean_surfaces": {"Cu(111)": {"cell": "0.88 nm², 64 atoms before the gas, 4×4 k-points and 570 eV", "whole_molecule": {"shortest_distances_Å": {"its C to the face's Cu": 2.74}, "bader_charge_of_the_bound_molecule_e": 0.03, "binding_energy_eV": {"r²SCAN+rVV10": -0.92, "rev-vdW-DF2": -0.67, "optB88-vdW": -0.82, "spread": "0.25 eV (27%)"}, "vibrations": "calculated", "desorption": {"log10_prefactor_per_second_at_250_C": 17.2, "log10_rate_constant_per_second": {"r²SCAN+rVV10": [7.3, 9.2, 10.5], "rev-vdW-DF2": [10.3, 11.7, 12.6], "optB88-vdW": [8.5, 10.2, 11.3], "spread": [3.0, 2.5, 2.1]}}}, "fastest_reaction_by_r²SCAN+rVV10_at_250_C": {"equation": "Ir(MeCp)(chd) → Ir(chd)* + MeCp*", "doubts": ["Some of these results are doubtful; see the notes after them."], "sort": "scission of its Ir–MeCp bond", "lengths_at_its_top_Å": {"Ir–C, parting": 2.44}, "bader_charge_of_the_gas's_atoms_at_its_end_e": -0.49, "reaction_energy_eV": {"r²SCAN+rVV10": -1.58, "rev-vdW-DF2": -0.97, "optB88-vdW": -1.16, "spread": "0.61 eV (39%)"}, "vibrations": "calculated", "log10_prefactor_per_second_at_250_C": 12.7, "notes_on_the_results": {"doubts": ["Its reaction energy is that of a lower form of the product, to which no way was calculated."]}}, "other_reactions": [{"equation": "Ir(MeCp)(chd) → Ir(MeCp)* + chd*", "r²SCAN+rVV10": {"reaction_energy_eV": -1.0}, "notes_on_the_results": {"doubts": ["At 250 °C its product mostly falls back."]}}, {"equation": "Ir(MeCp)(chd) → C₁₂H₁₄Ir* + H*, by C–H scission", "doubts": ["Some of these results are doubtful; see the notes after them."], "r²SCAN+rVV10": {"reaction_energy_eV": -0.84}, "notes_on_the_results": {"doubts": ["Its reaction energy is that of a lower form of the product, to which no way was calculated."]}}]}}, "inhibitor_on_the_clean_surfaces": {"Cu(111)": {"cell": "0.88 nm², 64 atoms before the gas, 4×4 k-points and 510 eV", "whole_molecule": {"shortest_distances_Å": {"its N to the face's Cu": 2.21}, "bader_charge_of_the_bound_molecule_e": 0.06, "binding_energy_eV": {"r²SCAN+rVV10": -1.18, "rev-vdW-DF2": -0.86, "optB88-vdW": -0.96, "spread": "0.32 eV (27%)"}, "vibrations": "calculated", "desorption": {"log10_prefactor_per_second_at_250_C": 17.2, "log10_rate_constant_per_second": {"r²SCAN+rVV10": [4.3, 6.8, 8.4], "rev-vdW-DF2": [8.1, 9.8, 11.0], "optB88-vdW": [6.9, 8.9, 10.2], "spread": [3.8, 3.0, 2.6]}}}, "fastest_reaction_by_r²SCAN+rVV10_at_250_C": {"equation": "aniline → NHPh* + H*, by N–H scission", "doubts": ["Some of these results are doubtful; see the notes after them."], "sort": "scission of its N–H bond", "lengths_at_its_top_Å": {"N–H, parting": 1.62}, "bader_charge_of_the_gas's_atoms_at_its_end_e": -0.78, "reaction_energy_eV": {"r²SCAN+rVV10": -0.78, "rev-vdW-DF2": -0.26, "optB88-vdW": -0.29, "spread": "0.52 eV (67%)"}, "vibrations": "calculated", "log10_prefactor_per_second_at_250_C": 12.5, "notes_on_the_results": {"doubts": ["By r²SCAN+rVV10 at 250 °C its H could return within a second, so its rate holds only if that H is carried off.", "Its reaction energy is that of a lower form of the product, to which no way was calculated."]}}, "other_reactions": [{"equation": "aniline → C₆H₆N* + H*, by C–H scission", "r²SCAN+rVV10": {"reaction_energy_eV": -0.48}}]}, "SiO₂": {"cell": "1.45 nm², 101 atoms before the gas, 1×1 k-points and 540 eV", "whole_molecule": {"shortest_distances_Å": {"its N to the face's H": 1.73}, "bader_charge_of_the_bound_molecule_e": 0.11, "binding_energy_eV": {"r²SCAN+rVV10": -1.13, "rev-vdW-DF2": -1.03, "optB88-vdW": -1.3, "HSE06-D3(BJ)": -1.16, "ωB97M-V": -1.17, "spread": "0.27 eV (24%)"}, "vibrations": "calculated", "desorption": {"log10_prefactor_per_second_at_250_C": 17.4, "log10_rate_constant_per_second": {"r²SCAN+rVV10": [5.1, 7.5, 9.0], "rev-vdW-DF2": [6.3, 8.5, 9.9], "optB88-vdW": [3.1, 5.8, 7.7], "HSE06-D3(BJ)": [4.7, 7.2, 8.8], "ωB97M-V": [4.7, 7.1, 8.7], "spread": [3.2, 2.7, 2.2]}}}, "fastest_reaction_by_r²SCAN+rVV10_at_250_C": {"equation": "OH* + aniline → NHPh* + H₂O", "doubts": ["Some of these results are doubtful; see the notes after them."], "sort": "condensation of its N–H with the face's O–H group", "lengths_at_its_top_Å": {"N–H, parting": 1.34, "O–H, parting": 1.34, "Si–N, forming": 1.85, "H–O, forming": 1.18}, "desorption_barrier_of_the_by_product_eV": {"r²SCAN+rVV10": 0.5, "rev-vdW-DF2": 0.38, "optB88-vdW": 0.46, "HSE06-D3(BJ)": 0.39, "ωB97M-V": 0.47, "spread": "0.12 eV (24%)"}, "vibrations": "calculated", "log10_prefactor_per_second_at_250_C": 11.8, "notes_on_the_results": {"doubts": ["An approximate top stands in for its transition state, so its rate is rough.", "Its top is a saddle that a separate search of ours found, and wasn't converged again here."]}}, "other_reactions": [{"equation": "aniline → NHPh* + H*, by N–H scission, opening one of the face's Si–O bonds", "r²SCAN+rVV10": {"reaction_energy_eV": -0.46}, "notes_on_the_results": {"doubts": ["At 250 °C its product mostly falls back."]}}]}}, "inhibitor_layers": {"Cu(111)": {"form": "a layer of C₆H₆N from aniline, held by N–Cu bonds (aniline → C₆H₆N* + ½ H₂)", "height_Å": 6.4, "bonds_to_the_face": {"N–Cu": {"for_each_molecule": 2.0, "mean_Å": 2.04}}, "share_of_the_face_hidden_from_above": 1.0, "widest_opening_from_above_Å": 0.1, "energy_of_adding_the_first_eV": {"r²SCAN+rVV10": -0.46, "rev-vdW-DF2": -0.1, "optB88-vdW": -0.18, "spread": "0.36 eV (78%)"}, "notes_on_the_results": {"doubts": ["At 200 °C, with the inhibitor at 100 Pa and what it gives off at 0.1 Pa, this layer's free energy is about 1.2 eV a cell above that of the clean face, by r²SCAN+rVV10 and a lone molecule's thermal terms. So it would fill only with more of the inhibitor, or less of that gas."]}}, "SiO₂": {"form": "a layer of C₆H₆N from aniline, held by N–Si bonds, in place of some of the face's OH (aniline + OH* → C₆H₆N* + H₂O)", "molecules_in_the_cell": 5, "molecules_per_nm2": 3.4, "height_Å": 3.9, "bonds_to_the_face": {"N–Si": {"mean_Å": 1.7}}, "hydrogen_bonds": {"the face's O–H to its N": {"for_each_molecule": 0.2, "mean_Å": 1.78}, "its N–H to the face's O": {"for_each_molecule": 0.2, "mean_Å": 2.17}}, "share_of_the_face_hidden_from_above": 0.81, "widest_opening_from_above_Å": 3.2, "widest_opening_with_one_missing_Å": 4.3, "energy_of_adding_the_first_eV": {"r²SCAN+rVV10": 0.11, "rev-vdW-DF2": 0.12, "optB88-vdW": -0.07, "HSE06-D3(BJ)": -0.05, "ωB97M-V": 0.0, "spread": "0.19 eV (173%)"}, "notes_on_the_results": {"doubts": ["By r²SCAN+rVV10 this form wouldn't be taken up in 100 s at 100 Pa and then stay for a second, between 100 and 300 °C, so the layer may not form.", "At 200 °C, with the inhibitor at 100 Pa and what it gives off at 0.1 Pa, this layer's free energy is about 0.4 eV a cell above that of a layer of 1 molecule, by r²SCAN+rVV10 and a lone molecule's thermal terms. So it would fill only with more of the inhibitor, or less of that gas."]}}}, "precursor_on_a_full_layer": {"Cu(111)": {"note": "These take the layer as given, though r²SCAN+rVV10 doesn't show it to stay at 350 °C.", "not_searched": ["The clean face's reaction Ir(MeCp)(chd) → Ir(MeCp)* + chd* wasn't searched here."], "whole_molecule": {"shortest_distances_Å": {"its H to an inhibitor's H": 2.19}, "height_of_its_Ir_above_the_undisturbed_layer's_highest_heavy_atom_Å": 3.9, "bader_charge_of_the_bound_molecule_e": 0.0, "binding_energy_eV": {"r²SCAN+rVV10": -0.51, "rev-vdW-DF2": -0.45, "optB88-vdW": -0.65, "spread": "0.20 eV (39%)"}, "vibrations": "estimated", "desorption": {"log10_rate_constant_per_second": {"r²SCAN+rVV10": ["at once", "at once", "at once"], "rev-vdW-DF2": ["at once", "at once", "at once"], "optB88-vdW": [11.8, "at once", "at once"]}}}}, "SiO₂": "It wasn't calculated, since this layer isn't shown to stay at any of these temperatures, by any of the methods."}, "precursor_on_a_layer_with_one_molecule_missing": {"Cu(111)": {"note": "These take the layer as given, though r²SCAN+rVV10 doesn't show it to stay at 350 °C.", "not_searched": ["The clean face's reaction Ir(MeCp)(chd) → Ir(MeCp)* + chd* wasn't searched here."], "whole_molecule": {"shortest_distances_Å": {"its Ir to an inhibitor's H": 2.92}, "height_of_its_Ir_above_the_undisturbed_layer's_highest_heavy_atom_Å": 3.2, "bader_charge_of_the_bound_molecule_e": 0.01, "binding_energy_eV": {"r²SCAN+rVV10": -0.63, "rev-vdW-DF2": -0.56, "optB88-vdW": -0.79, "spread": "0.23 eV (37%)"}, "vibrations": "estimated", "desorption": {"log10_rate_constant_per_second": {"r²SCAN+rVV10": [12.1, "at once", "at once"], "rev-vdW-DF2": ["at once", "at once", "at once"], "optB88-vdW": [10.2, 11.7, 12.8]}}}, "other_reactions": [{"equation": "Ir(MeCp)(chd) → C₁₂H₁₄Ir* + H*, by C–H scission", "r²SCAN+rVV10": {"reaction_energy_eV": 1.66}}]}, "SiO₂": "It wasn't calculated, since this layer isn't shown to stay at any of these temperatures, by any of the methods."}, "comparison": {"about": "These are calculated steps on ideal slabs, and no forecast of whether or where a film grows, even where the methods agree. A rule that we built on such steps called 22 of 50 published cases of selective deposition rightly (44%), where always saying “no selectivity” gets 25. What follows comes from the same states as the rates above. The precursor's uptake is how often an empty site gains it for at least a second. Where the bound molecule stays that long, every collision is assumed to count, less any that a calculated saddle before that state turns back. Otherwise it's the collisions times the chance of its likeliest reaction that leaves its central atom there. It has a range where a product can fall back or carry that atom off, or where the whole molecule, if it ignored its neighbours, would fill most sites but leaves within a second, as the further step that uses that state up takes a second or no time. Where r²SCAN+rVV10 has a by-product leave within that second, its calculated exit is the further step, and gives no range. By our own criterion the inhibitor stays where a lone molecule takes the layer's form within 100 s at 100 Pa, and then can't return to the gas within a second. A form that loses an H to a metal, or an acidic one to a bare metallic nitride's N or a metal's adsorbed O (whose hop to the metal is assumed), stays instead unless it's over 0.2 eV uphill in free energy, with that H adsorbed or gone as H₂ at 0.1 Pa, and always where we lack the H's energy. The layer is then taken to be complete, unless heat removes one of its molecules, or takes one over the top of a scission on a metal (other than a β hydrogen's), within a second, which may only thin it, and the precursor then has no rate. Nor has it where a form that wouldn't last crosses such a top, or loses one of two fragments other than H, sooner than it returns to the gas. Otherwise, where no form stays the surface is taken to be clean, though a few molecules may still break there, and where only another form does, whose layer wasn't calculated, the precursor has no rate. A layer is full by our own cut-off on what a further molecule gains, and a missing molecule's site is as it was before the inhibitor came. Further bonds, cross-links and reactions of a molecule's leftover ligands are left out, and only a few sorts of loss were searched. A form that has given off a by-product is assumed not to return, though on a hydroxylated oxide it might, by taking a neighbouring OH's proton.", "the_inhibitor's_fate": {"Cu(111)": {"note": "These leave out its decomposition, which has no calculated rate.", "r²SCAN+rVV10": ["stays but may not fill its layer", "stays only if its by-product can't return", "doesn't stay"], "rev-vdW-DF2": ["doesn't stay", "doesn't stay", "doesn't stay"], "optB88-vdW": ["doesn't stay", "doesn't stay", "doesn't stay"]}, "SiO₂": {"r²SCAN+rVV10": ["reacts too slowly to stay", "reacts too slowly to stay", "reacts too slowly to stay"], "rev-vdW-DF2": ["reacts too slowly to stay", "reacts too slowly to stay", "reacts too slowly to stay"], "optB88-vdW": ["reacts too slowly to stay", "reacts too slowly to stay", "reacts too slowly to stay"], "HSE06-D3(BJ)": ["reacts too slowly to stay", "reacts too slowly to stay", "reacts too slowly to stay"], "ωB97M-V": ["reacts too slowly to stay", "reacts too slowly to stay", "reacts too slowly to stay"]}}, "log10_of_the_precursor's_uptake_on_Cu(111)_over_that_on_SiO₂": {"without the inhibitor": {"r²SCAN+rVV10": ["-0.1 to 1.8", "0.1 to 4.2", "0.1 to 3.3"], "rev-vdW-DF2": ["-3.1 to -0.4", "-3.1 to 0.8", "-2.4 to -0.1"], "optB88-vdW": ["-5.4 to -2.5", "-4.3 to -0.7", "-4.4 to -0.7"], "spread": [5.3, 4.9, 4.5]}}, "at_250_C": {"the inhibitor": "By r²SCAN+rVV10, on Cu(111) the inhibitor stays only if its by-product can't return, and on SiO₂ it reacts too slowly to stay. On Cu(111) the layer's form lasts only if the H that it loses is carried off. On Cu(111) the full layer's free energy is about 1.7 eV a cell above that of the clean face, with its by-product at 0.1 Pa, so it may not fill. On Cu(111) no rate is given for the layer's loss by heat or H₂. On SiO₂ the inhibitor would react in about 10^4.9 s, so a longer dose or a slightly lower barrier would leave some of it. On SiO₂ the inhibitor's own barrier is rough, as its top is no saddle. By rev-vdW-DF2 and optB88-vdW, on Cu(111) it doesn't stay.", "without the inhibitor": "By r²SCAN+rVV10, on Cu(111) the precursor is taken up by reacting (Ir(MeCp)(chd) → Ir(chd)* + MeCp*), at about 10^0 s⁻¹. On SiO₂ the precursor is taken up by reacting (O–H* + Ir(MeCp)(chd) → O–Ir(MeCp)(chd·H)* (one of its paths)), at about 10^-5 s⁻¹, or at about 10^-1 s⁻¹ if the product of another path (O–H* + Ir(MeCp)(chd) → O–Ir(MeCp)(chd·H)* (one of its paths)), which can fall back, is used up at once. Its calculated uptake is left undecided between the two by all 3 methods."}}}